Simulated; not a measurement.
{"fragment": "Ta(NH)F3", "formula": "TaHNF3", "face": "ε-TaN(10-11)", "about": "Part of a network of reactions for the thermal atomic layer deposition of TaN on itself. The slab was cut from the crystal at rev-vdW-DF2's lattice (a = 5.210, c = 2.913 Å), and is 9.2 Å thick, with its lowest 58% of atoms held and N outermost. In rev-vdW-DF2 it had the lowest surface energy of 12 endings with the film's own formula, of 4 low-index faces that aren't polar, each in its smallest cell. In rev-vdW-DF2's tests of this slab with Cl, CO and an adatom, a finer k-mesh than the energies' moved an energy of adsorption by up to 0.02 eV (0.7%), a wider cell (where the site was the same) by 0.006 eV (0.3%), and more held layers by 0.03 eV (1.1%), where the percentages are of those energies' mean size. Vibrations are taken on a rigid slab, so by the reduced mass the stretch of a bond to one of its N, other than H's, can be a quarter or more too low. The film is taken to be this form of the crystal, though it may grow in another, or be amorphous.", "method": "Plane-wave PAW DFT. rev-vdW-DF2 made the structures and vibrations, from starts that learned potentials proposed, and r²SCAN+rVV10, optB88-vdW and RPBE are single points on those structures. optB88-vdW is close kin to rev-vdW-DF2, so their agreement shows little, and RPBE has no dispersion, so it binds large fragments too weakly. A star marks what is adsorbed. Each fragment is alone in its cell on a clean face, where a film that grows is crowded and rough. Energies are electronic, with no zero-point energy unless they say so. The slab is Ta48N48, with its lowest 56 atoms held, in a cell of 1.12 nm² by 25 Å, with a dipole correction. Its k-mesh is 2×2 shifted for structures and 3×3 shifted for energies, which are extrapolated from a Gaussian smearing of 0.2 eV. Each energy had a search for lower electronic states. rev-vdW-DF2's also tested for a magnet, and the other methods have spin only where it found one. Free molecules and solids were relaxed in rev-vdW-DF2 too, in cells and meshes of their own, and each method has one cutoff for them and the slab. Atoms count as bonded within 1.22 times the sum of their covalent radii plus 0.1 Å, and hollows of different stacking aren't told apart. Wavenumbers are with the slab held still, so by the reduced mass the stretch of a bond to one of its atoms is too low, by up to about half where that atom is much the lighter.", "search": "The learned potential PET-MAD relaxed 112 starts, which were made by docking it at random sites. It then tried 96 changes to the lowest. Another learned potential relaxed 144 more starts. DFT relaxed 5 of the proposed structures.", "known_errors": ["Against 9 binding energies of H, O and small molecules on Ru, Rh and Ir, derived from measurements, the mean absolute error was 0.33 eV (29% of the mean size) in rev-vdW-DF2, 0.49 (43%) in r²SCAN+rVV10, 0.33 (29%) in optB88-vdW and 0.29 (25%) in RPBE. In rev-vdW-DF2, all of them were too strong. RPBE's error is mostly that of NH₃ and two alkanes, which it binds too weakly or not at all. In rev-vdW-DF2, 7 differences between them of over 0.2 eV (0.61 on average) were 25% off, and 100% had the right sign. So rev-vdW-DF2 missed our pass mark (0.2 eV and 25%, with differences under 50% off and 85% right in sign). Trends between faces are barely tested. No measured case had a halogen, a precursor or a large ligand, or was on Mo or a compound.", "In all 26 whole reactions that were checked against tabulated enthalpies (of metal halides, carbonyls and RuO₄), all four methods put the way from the gaseous precursor to the film too far uphill, by a mean 1.6 to 1.9 eV a molecule (47% to 57% of the mean size). Their spread doesn't show this error, and how it's shared among the steps is unknown.", "A random 75 early fragments were searched again, about three times as hard and from another seed. In rev-vdW-DF2 that found a state over 0.1 eV lower (3% of a mean formation energy) in 6 of them, by at most 0.8 eV. The larger ones among them had had about 50 to 65 starts on PET-MAD, where later ones have 112."], "first_starts_that_became_something_else_on_PET-MAD": {"Ta(NH)F2* + F*": 20, "TaF3* + NH*": 2, "Ta(NH)F* + 2 F*": 1}, "formation_energy_eV": {"reaction": "Ta(solid) + 3 HF(g) + NH3(g) → Ta(NH)F3* + 2.5 H2(g)", "rev-vdW-DF2": -7.34, "r²SCAN+rVV10": -7.92, "optB88-vdW": -7.76, "RPBE": -6.2, "range": "1.72 eV, 24% of their mean size (0.58 eV without RPBE)", "signs": "agree"}, "in_rev-vdW-DF2": {"bonded": "Ta to 1 N and 4 Ta; F to 1 Ta; N to 2 Ta", "bonds_to_the_slab_Å": {"Ta1–N(s)": [2.21], "Ta1–Ta(s)": [2.88, 3.07, 3.32, 3.39], "F2–Ta(s)": [2.11], "N5–Ta(s)": [2.13, 2.33]}, "own_bonds_Å": {"Ta1–F2": 2.08, "Ta1–F3": 1.92, "Ta1–F4": 1.89, "Ta1–N5": 2.05, "N5–H6": 1.03}, "bader_charge_e": -0.76, "bader_charges_e": {"Ta1": 2.31, "F2": -0.72, "F3": -0.66, "F4": -0.66, "N5": -1.42, "H6": 0.38}, "work_function_eV": {"clean": 4.28, "with_it": 4.96}, "d_band_centre_of_the_bonded_atoms_when_clean_eV": 0.9, "largest_move_of_a_slab_atom_Å": 0.2, "wavenumbers_cm-1": "63 94 118 133 143 171 196 230 297 358 444 532 555 589 621 818 915 3310", "poses_and_their_eV_above_it_on_the_structures_mesh": [["Ta to 1 N and 4 Ta; F to 1 Ta; N to 2 Ta", 0.0], ["Ta to 2 N and 4 Ta; F to 1 Ta (×2); N to 2 Ta", 0.19], ["Ta to 2 N and 4 Ta; F to 2 Ta; F to 1 Ta; N to 2 Ta", 0.3], ["Ta to 2 N and 4 Ta; F to 1 Ta; F to 2 Ta; N to 2 Ta", 0.3]], "structure_Å": "Ta1 0.00 0.00 1.43; F2 -0.87 -1.89 1.52; F3 -0.82 0.15 3.16; F4 1.57 0.80 2.10; N5 -1.41 1.39 0.90; H6 -2.06 1.71 1.63; Ta(s) 0.84 0.23 -1.32; Ta(s) -2.58 0.25 -0.76; Ta(s) -0.44 2.69 -0.47; Ta(s) -0.49 -2.33 -0.51; N(s) 1.23 -1.27 0.11"}, "run_times": ["a search for a fragment's poses with the learned potential PET-MAD (102 atoms): 663 s on 16 vCPUs (Intel Xeon).", "relaxations with a learned potential, and not DFT (102 atoms): 29 s on one shared H100.", "rev-vdW-DF2 relaxation of a slab, 6 runs (96 to 102 atoms): 72 to 400 s each on 16 vCPUs (AMD EPYC, Intel Xeon).", "rev-vdW-DF2 single point on a slab, with a search for lower electronic states, 3 runs (96 to 102 atoms): 51 to 1,028 s each on 16 vCPUs (Intel Xeon).", "r²SCAN+rVV10 single point on a slab, with a search for lower electronic states, 2 runs (96 to 102 atoms): 514 to 660 s each on 16 vCPUs (Intel Xeon).", "optB88-vdW single point on a slab, with a search for lower electronic states, 2 runs (96 to 102 atoms): 78 to 122 s each on 16 vCPUs (AMD EPYC, Intel Xeon).", "RPBE single point on a slab, with a search for lower electronic states, 2 runs (96 to 102 atoms): 107 to 153 s each on 16 vCPUs (AMD EPYC, Intel Xeon).", "rev-vdW-DF2 force constants of an adsorbate by finite differences in the DFT code (102 atoms): 1,068 s on 16 vCPUs (AMD EPYC)."]}